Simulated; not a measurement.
{"formula": "FeCr2S4", "space_group": "C2/m", "property": "a calculation that gave no result", "of": {"calculation": "the vibrations' shifts with pressure"}, "method": {"name": "the vibrations' shifts with pressure, for the crystal as relaxed in r²SCAN", "program": "dft"}, "notes": ["The remaining notes are on the crystal's structure and ground state.", "A real form can lie above another if it is made at high pressure or temperature. DFT can also misrank two forms, as r²SCAN puts rutile above anatase, and hcp Co above bcc.", "r²SCAN's large moments can open a gap in a chalcogenide or pnictide of Fe, Co or Ni that is really a metal, as FeSe is, though a real gap may also be over twice as wide.", "r²SCAN can choose the wrong magnetic order, or give one to a crystal that really has none."], "caution": "Some of these results are doubtful; see the notes after them.", "structure": {"cell": {"a": 12.849, "b": 3.458, "c": 6.03, "beta": 118.29}, "sites": [["Fe", "2a", 0, 0, 0], ["Cr", "4i", 0.2609, 0, 0.2715], ["S", "4i", 0.1299, 0, 0.4519], ["S", "4i", 0.366, 0, 0.0291]], "relaxed_in": "r²SCAN", "starting_structure": "a calculated one from the Materials Project"}, "ground_state": {"method": "r²SCAN", "program": "dft", "energy_above_hull_meV_per_atom": 30, "magnetic_order": "ferrimagnetic", "kind_of_order_is_decided_in_this_method": false}, "notes_on_the_results": {"notes": ["No shifts with pressure are given, since the cell's shape doesn't follow smoothly.", "The remaining notes are on the crystal's structure and ground state.", "The crystal lies 30 meV per atom above another structure of this formula, a measured one (COD 9012149) in space group Fd-3m.", "The magnetic order is undecided, since the lowest states are too close to rank with confidence.", "The gap depends on the order: in r²SCAN and on the same k-points, another state, with opposed spins and no net moment, has a gap of 0.50 eV."]}, "run_times": {"this_calculation": ["r²SCAN relaxation in a fixed cell, 9 runs (7 atoms, 784 k-points, spin-polarised): from 20 s (1 step) to 2.0 min (4 steps) on 16 vCPUs (AMD EPYC), summing to 7.1 min."]}}